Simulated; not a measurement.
{"formula": "C18H13BrN2O", "space_group": "P-1", "property": "refractive index and optical absorption", "method": {"name": "r²SCAN+rVV10 by independent particles, moved to HSE06's gap, without excitons, local fields, phonons or spin–orbit coupling", "program": "dft", "known_error": "In our tests on three crystals of molecules or rare-gas atoms the refractive index was 6 to 9% too high, partly because their relaxed cells are denser than the measured ones."}, "notes": ["Local fields, which are strong in a molecule or a molecular ion, would lower the index most along its bonds, and can halve the birefringence, though they hardly changed a carbonate's.", "The onsets rest on HSE06's gap, which is too narrow in such crystals, and leave out excitons, which lower a real edge and so take back much of that error, or reverse it. In our two tests, that gap lay 0.3 and 0.4 eV above the measured edge of absorption.", "Coordinates of k are in the reciprocal axes of the conventional cell.", "The remaining notes are on the crystal's structure and ground state.", "In a crystal of molecules, the gap in r²SCAN+rVV10 was typically 35 to 45% narrower than by G₀W₀ in our tests."], "values": {"refractive_index_at_long_wavelengths": 1.86, "electronic_permittivity": 3.48, "refractive_index_at_589_nm": 1.94, "refractive_index_at_589_nm_by_polarisation": {"at 53° from b": 1.71, "at 33° from c": 1.99, "at 36° from a": 2.1}, "birefringence_at_long_wavelengths": 0.313, "birefringence_at_589_nm": 0.391, "abbe_number": 14, "onset_of_direct_absorption_at_1_per_μm_eV": 3.74, "onset_above_band_gap_eV": 0.12, "onset_of_direct_absorption_at_10_per_μm_eV": 3.74, "direct_absorption_at_589_nm_per_μm": 0, "efficiency_of_an_ideal_solar_cell_0.5_μm_thick_by_direct_absorption_percent": 0.4}, "structure": {"cell": {"a": 6.058, "b": 7.143, "c": 16.456, "alpha": 85.58, "beta": 87.01, "gamma": 86.18}, "sites": [["C", "2i", 0.0216, 0.0498, 0.174], ["C", "2i", 0.1145, 0.8308, 0.6737], ["C", "2i", 0.0716, 0.2408, 0.2854], ["C", "2i", 0.1397, 0.1845, 0.2078], ["C", "2i", 0.1661, 1.0183, 0.7855], ["C", "2i", 0.2375, 0.9566, 0.7097], ["C", "2i", 0.2747, 0.425, 0.9308], ["C", "2i", 0.2711, 0.7321, 0.3368], ["C", "2i", 0.3016, 0.3972, 0.6246], ["C", "2i", 0.3192, 0.6105, 0.1969], ["C", "2i", 0.3248, 0.2661, 0.1627], ["C", "2i", 0.3477, 0.7634, 0.4124], ["C", "2i", 0.382, 0.4285, 0.6997], ["C", "2i", 0.3983, 0.7503, 0.9306], ["C", "2i", 0.4084, 0.57, 0.9033], ["C", "2i", 0.4085, 0.4388, 0.1568], ["C", "2i", 0.4051, 0.6369, 0.2798], ["C", "2i", 0.4373, 0.2996, 0.5698], ["H", "2i", 0.0751, 0.0021, 0.1149], ["H", "2i", 0.1667, 0.786, 0.6139], ["H", "2i", 0.1045, 0.784, 0.322], ["H", "2i", 0.1351, 0.447, 0.6092], ["H", "2i", 0.1383, 0.6105, 0.2025], ["H", "2i", 0.1273, 0.7786, 0.0076], ["H", "2i", 0.1664, 0.3401, 0.3134], ["H", "2i", 0.258, 0.1192, 0.8135], ["H", "2i", 0.2423, 0.8381, 0.456], ["H", "2i", 0.2766, 0.5058, 0.7425], ["H", "2i", 0.2707, 0.9778, -0.0151], ["H", "2i", 0.3863, 1.0075, 0.6788], ["H", "2i", 0.3554, 0.7341, 0.1557], ["O", "2i", 0.4431, 0.1511, 0.1083], ["N", "2i", 0.1676, 0.2998, 0.9529], ["N", "2i", 0.2722, 0.8354, 0.9878], ["Br", "2i", 0.3218, 0.2438, 0.4699]], "relaxed_in": "r²SCAN+rVV10", "starting_structure": "a measured one from the Crystallography Open Database"}, "ground_state": {"method": "r²SCAN+rVV10", "program": "dft", "energy_above_hull_meV_per_atom": 259, "magnetic_order": "none"}, "notes_on_the_results": {"notes": ["Every transition is moved up by 0.71 eV, which makes the least direct gap 3.74 eV, as in HSE06. The band gap in HSE06 is 3.61 eV, and without phonons nothing is absorbed between the two.", "The transition across r²SCAN+rVV10's least direct gap, at a point near k = (0.22, 0.05, 0.37), is allowed: its Kane energy 2|p|²/m is 1.22 eV, as a mean over polarisations.", "Some polarisation reaches 1 per μm at 3.74 eV, and at 4.12 eV all of them do, a spread of 0.38 eV. The first polarisation lies at 46° from a and the last at 45° from c, 87° apart.", "Up to 11 eV, the mean ε₂, smoothed by 0.1 eV, has peaks of 4.0 at 3.9 eV, 4.7 at 5.7 eV, 2.3 at 8.9 eV and 2.5 at 10.7 eV.", "The remaining notes are on the crystal's structure and ground state.", "Its volume ends 6% smaller than in the measured structure from which it began. The calculation leaves out thermal and zero-point expansion."]}, "run_times": {"this_property": ["HSE06 single point with band energies (70 atoms, 12 k-points, bands at 7 k-points): 51 s on 32 vCPUs (Intel Xeon).", "r²SCAN+rVV10 single point with independent-particle optics (70 atoms, 24 k-points, 278 bands, k·p interpolation between the k-points): 2.2 min on 16 vCPUs (Intel Xeon).", "r²SCAN+rVV10 single point with independent-particle optics (70 atoms, 24 k-points, 1 k-point for the optics, 98 empty bands): 50 s on 16 vCPUs (Intel Xeon).", "Together these used 75 vCPU-minutes."]}}